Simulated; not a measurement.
{"series": "The Sn–Sr system: Hall coefficients", "what_changes": "the structure, and the share of Sr where the formulas differ", "about": "These values are gathered from the members' own records, and the series may have further members that aren't given here. A pair of members is compared in the methods that have both. The methods disagree on it if two put it in opposite orders, each by more than any stated margin, and it's otherwise too close to tell if one is within that margin. Signs are counted likewise. A percentage is null where the mean size is within the margin. Agreement between methods doesn't show that they're right.", "quantities": [{"quantity": "the mean weak-field Hall coefficient at 295 K, for equal mean free paths, in 1e-10 m³/C", "methods_and_checks": ["Plane-wave PAW DFT, on perfect crystals at zero pressure, some of which may really be disordered, or stable only at another pressure or temperature. The main method is r²SCAN. Every method takes the main one's 0 K lattice. The transport is semiclassical, and the scattering isn't calculated: all states are assumed to have equal paths. The mean is a third of the Hall tensor's trace, and is negative for electrons. Our Hall coefficients missed their lab check, which was fixed beforehand for equal paths. In 15 nonmagnetic compounds at room temperature, two of them silicides and none an aluminide, the main method's differed from the measured ones by a median 59%, with one sign wrong, and 5 of 14 elements' signs were wrong too. For equal times the compounds' differed by 57%, with no sign wrong. With the phonons' own scattering they differed by 39%, with no sign wrong, in the 14 that gave a value. Most of the measurements are of films or were read off figures, and three doubtful ones were left out. Other studies of three of our worst misses, which we looked for only afterwards, differ from those used by up to tenfold and lie nearer to ours, so these figures may overstate our errors up to twofold."], "members": [{"member": "SrSn4 (Cmcm)", "note": "In HSE06 the program warned of a possible lower state, with a gap or unpaired spins, though true metals can get that warning too. None was searched for. In r²SCAN its bands' parts of the mean Hall coefficient for equal paths nearly cancel, so unequal scattering could change even its sign.", "r²SCAN": 0.834, "PBEsol": -0.139, "LAK": 1.21, "HSE06": 0.565, "r²SCAN with spin–orbit coupling": 0.775}, {"member": "SrSn3 (R-3m)", "note": "In HSE06 the program warned of a possible lower state, with a gap or unpaired spins, though true metals can get that warning too. None was searched for.", "r²SCAN": 6.92, "PBEsol": 5.87, "LAK": 7.63, "HSE06": 7.08, "r²SCAN with spin–orbit coupling": 5.7}, {"member": "Sr3Sn5 (Cmcm)", "note": "In HSE06 the program warned of a possible lower state, with a gap or unpaired spins, though true metals can get that warning too. None was searched for. In r²SCAN its bands' parts of the mean Hall coefficient for equal paths nearly cancel, so unequal scattering could change even its sign.", "r²SCAN": 1.11, "PBEsol": 0.733, "LAK": 1.64, "HSE06": 1.14, "r²SCAN with spin–orbit coupling": 2.2}, {"member": "SrSn (Cmcm)", "note": "The mean Hall coefficient's sign depends on the scattering: r²SCAN's for equal paths is the opposite of that for equal times and the phonons' own scattering in r²SCAN, PBEsol and RPBE, and so may be wrong. In r²SCAN its ρλ differs 2.8-fold between directions, so a polycrystal's Hall coefficient can lie far from this mean.", "r²SCAN": -6.55, "PBEsol": -5.09, "LAK": -4.91, "HSE06": -6.33, "r²SCAN with spin–orbit coupling": -6.12}, {"member": "Sr5Sn3 (I4/mcm)", "note": "In r²SCAN the search found a spin-polarised state 0.1 meV an atom lower, with next to no net moment on any atom. It wasn't taken, so the values are those of the state without spin. r²SCAN tends to overstate metals' magnetism, so the real crystal may have no such state. In r²SCAN, LAK, HSE06 and r²SCAN with spin–orbit coupling its Fermi surface is small, so a slight shift of its bands or slight doping could change these values greatly. For a field along at least one axis, the Hall coefficient's sign depends on the scattering.", "r²SCAN": -117.0, "PBEsol": 6.88, "LAK": -103.0, "HSE06": -256.0, "r²SCAN with spin–orbit coupling": -82.8}], "agreement": {"margin": 0.05, "all methods": {"on_each_member's_sign": {"agree": 3, "disagree": 2}, "on_each_pair's_order": {"agree": 6, "disagree": 4}}, "PBEsol against r²SCAN": {"on_each_member's_sign": {"agree": 3, "disagree": 2}, "on_each_pair's_order": {"agree": 6, "disagree": 4}, "mean_difference": 24.6, "mean_absolute_difference_as_percent_of_the_mean_size": 96.5, "mean_absolute_difference_in_changes_between_members_as_percent_of_their_mean_size": 98.7}, "LAK against r²SCAN": {"on_each_member's_sign": {"agree": 5, "disagree": 0}, "on_each_pair's_order": {"agree": 10, "disagree": 0}, "mean_difference": 3.45, "mean_absolute_difference_as_percent_of_the_mean_size": 13.0, "mean_absolute_difference_in_changes_between_members_as_percent_of_their_mean_size": 11.1}, "HSE06 against r²SCAN": {"on_each_member's_sign": {"agree": 5, "disagree": 0}, "on_each_pair's_order": {"agree": 10, "disagree": 0}, "mean_difference": -27.8, "mean_absolute_difference_as_percent_of_the_mean_size": 105.5, "mean_absolute_difference_in_changes_between_members_as_percent_of_their_mean_size": 109.1}, "r²SCAN with spin–orbit coupling against r²SCAN": {"on_each_member's_sign": {"agree": 5, "disagree": 0}, "on_each_pair's_order": {"agree": 10, "disagree": 0}, "mean_difference": 6.89, "mean_absolute_difference_as_percent_of_the_mean_size": 27.9, "mean_absolute_difference_in_changes_between_members_as_percent_of_their_mean_size": 28.2}}}, {"quantity": "the mean weak-field Hall coefficient at 295 K, for equal relaxation times, in 1e-10 m³/C", "methods_and_checks": ["Plane-wave PAW DFT, on perfect crystals at zero pressure, some of which may really be disordered, or stable only at another pressure or temperature. The main method is r²SCAN. Every method takes the main one's 0 K lattice. The transport is semiclassical, and the scattering isn't calculated: all states are assumed to have equal times. The mean is a third of the Hall tensor's trace, and is negative for electrons. Our Hall coefficients missed their lab check, which was fixed beforehand for equal paths. In 15 nonmagnetic compounds at room temperature, two of them silicides and none an aluminide, the main method's differed from the measured ones by a median 59%, with one sign wrong, and 5 of 14 elements' signs were wrong too. For equal times the compounds' differed by 57%, with no sign wrong. With the phonons' own scattering they differed by 39%, with no sign wrong, in the 14 that gave a value. Most of the measurements are of films or were read off figures, and three doubtful ones were left out. Other studies of three of our worst misses, which we looked for only afterwards, differ from those used by up to tenfold and lie nearer to ours, so these figures may overstate our errors up to twofold."], "members": [{"member": "SrSn4 (Cmcm)", "note": "In HSE06 the program warned of a possible lower state, with a gap or unpaired spins, though true metals can get that warning too. None was searched for. In r²SCAN its bands' parts of the mean Hall coefficient for equal paths nearly cancel, so unequal scattering could change even its sign.", "r²SCAN": 0.41, "PBEsol": -0.294, "LAK": 0.58, "HSE06": 0.184, "r²SCAN with spin–orbit coupling": 0.261}, {"member": "SrSn3 (R-3m)", "note": "In HSE06 the program warned of a possible lower state, with a gap or unpaired spins, though true metals can get that warning too. None was searched for.", "r²SCAN": 7.18, "PBEsol": 6.63, "LAK": 7.78, "HSE06": 7.39, "r²SCAN with spin–orbit coupling": 8.31}, {"member": "Sr3Sn5 (Cmcm)", "note": "In HSE06 the program warned of a possible lower state, with a gap or unpaired spins, though true metals can get that warning too. None was searched for. In r²SCAN its bands' parts of the mean Hall coefficient for equal paths nearly cancel, so unequal scattering could change even its sign.", "r²SCAN": 0.077, "PBEsol": 0.595, "LAK": 0.884, "HSE06": -0.141, "r²SCAN with spin–orbit coupling": 1.63}, {"member": "SrSn (Cmcm)", "note": "The mean Hall coefficient's sign depends on the scattering: r²SCAN's for equal paths is the opposite of that for equal times and the phonons' own scattering in r²SCAN, PBEsol and RPBE, and so may be wrong. In r²SCAN its ρλ differs 2.8-fold between directions, so a polycrystal's Hall coefficient can lie far from this mean.", "r²SCAN": 2.44, "PBEsol": 2.71, "LAK": 7.15, "HSE06": 3.07, "r²SCAN with spin–orbit coupling": 2.91}, {"member": "Sr5Sn3 (I4/mcm)", "note": "In r²SCAN the search found a spin-polarised state 0.1 meV an atom lower, with next to no net moment on any atom. It wasn't taken, so the values are those of the state without spin. r²SCAN tends to overstate metals' magnetism, so the real crystal may have no such state. In r²SCAN, LAK, HSE06 and r²SCAN with spin–orbit coupling its Fermi surface is small, so a slight shift of its bands or slight doping could change these values greatly. For a field along at least one axis, the Hall coefficient's sign depends on the scattering.", "r²SCAN": -592.0, "PBEsol": -134.0, "LAK": -584.0, "HSE06": -1330.0, "r²SCAN with spin–orbit coupling": -467.0}], "agreement": {"margin": 0.05, "all methods": {"on_each_member's_sign": {"agree": 3, "disagree": 2}, "on_each_pair's_order": {"agree": 9, "disagree": 1}}, "PBEsol against r²SCAN": {"on_each_member's_sign": {"agree": 4, "disagree": 1}, "on_each_pair's_order": {"agree": 9, "disagree": 1}, "mean_difference": 91.5, "mean_absolute_difference_as_percent_of_the_mean_size": 76.4, "mean_absolute_difference_in_changes_between_members_as_percent_of_their_mean_size": 76.5}, "LAK against r²SCAN": {"on_each_member's_sign": {"agree": 5, "disagree": 0}, "on_each_pair's_order": {"agree": 9, "disagree": 1}, "mean_difference": 2.86, "mean_absolute_difference_as_percent_of_the_mean_size": 2.4, "mean_absolute_difference_in_changes_between_members_as_percent_of_their_mean_size": 1.6}, "HSE06 against r²SCAN": {"on_each_member's_sign": {"agree": 4, "disagree": 1}, "on_each_pair's_order": {"agree": 10, "disagree": 0}, "mean_difference": -148.0, "mean_absolute_difference_as_percent_of_the_mean_size": 122.8, "mean_absolute_difference_in_changes_between_members_as_percent_of_their_mean_size": 123.1}, "r²SCAN with spin–orbit coupling against r²SCAN": {"on_each_member's_sign": {"agree": 5, "disagree": 0}, "on_each_pair's_order": {"agree": 9, "disagree": 1}, "mean_difference": 25.6, "mean_absolute_difference_as_percent_of_the_mean_size": 21.3, "mean_absolute_difference_in_changes_between_members_as_percent_of_their_mean_size": 20.9}}}, {"quantity": "the transverse magnetoresistance at 295 K, in 10 T and for a path of 10 nm, in %", "methods_and_checks": ["Plane-wave PAW DFT, on perfect crystals at zero pressure, some of which may really be disordered, or stable only at another pressure or temperature. The main method is r²SCAN. Every method takes the main one's 0 K lattice. The transport is semiclassical, and the scattering isn't calculated: all states are assumed to have equal paths. It's a mean over three axes at right angles, and has no lab check."], "members": [{"member": "SrSn4 (Cmcm)", "note": "In HSE06 the program warned of a possible lower state, with a gap or unpaired spins, though true metals can get that warning too. None was searched for.", "r²SCAN": 6.3, "PBEsol": 6.8, "LAK": 6.2, "HSE06": 6.4, "r²SCAN with spin–orbit coupling": 5.9}, {"member": "SrSn3 (R-3m)", "note": "In HSE06 the program warned of a possible lower state, with a gap or unpaired spins, though true metals can get that warning too. None was searched for.", "r²SCAN": 4.6, "PBEsol": 5.5, "LAK": 4.5, "HSE06": 4.3, "r²SCAN with spin–orbit coupling": 3.9}, {"member": "Sr3Sn5 (Cmcm)", "note": "In HSE06 the program warned of a possible lower state, with a gap or unpaired spins, though true metals can get that warning too. None was searched for.", "r²SCAN": 3.4, "PBEsol": 3.7, "LAK": 3.5, "HSE06": 3.3, "r²SCAN with spin–orbit coupling": 3.7}, {"member": "SrSn (Cmcm)", "r²SCAN": 0.88, "PBEsol": 1.0, "LAK": 0.85, "HSE06": 1.0, "r²SCAN with spin–orbit coupling": 1.3}, {"member": "Sr5Sn3 (I4/mcm)", "note": "In r²SCAN the search found a spin-polarised state 0.1 meV an atom lower, with next to no net moment on any atom. It wasn't taken, so the values are those of the state without spin. r²SCAN tends to overstate metals' magnetism, so the real crystal may have no such state. In r²SCAN, LAK, HSE06 and r²SCAN with spin–orbit coupling its Fermi surface is small, so a slight shift of its bands or slight doping could change these values greatly.", "r²SCAN": 4.0, "PBEsol": 4.4, "LAK": 4.1, "HSE06": 3.9, "r²SCAN with spin–orbit coupling": 3.3}], "agreement": {"margin": 0.01, "all methods": {"on_each_member's_sign": {"agree": 5, "disagree": 0}, "on_each_pair's_order": {"agree": 9, "disagree": 1}}, "PBEsol against r²SCAN": {"on_each_member's_sign": {"agree": 5, "disagree": 0}, "on_each_pair's_order": {"agree": 10, "disagree": 0}, "mean_difference": 0.444, "mean_absolute_difference_as_percent_of_the_mean_size": 11.6, "mean_absolute_difference_in_changes_between_members_as_percent_of_their_mean_size": 14.6}, "LAK against r²SCAN": {"on_each_member's_sign": {"agree": 5, "disagree": 0}, "on_each_pair's_order": {"agree": 10, "disagree": 0}, "mean_difference": -0.006, "mean_absolute_difference_as_percent_of_the_mean_size": 2.2, "mean_absolute_difference_in_changes_between_members_as_percent_of_their_mean_size": 5.0}, "HSE06 against r²SCAN": {"on_each_member's_sign": {"agree": 5, "disagree": 0}, "on_each_pair's_order": {"agree": 10, "disagree": 0}, "mean_difference": -0.056, "mean_absolute_difference_as_percent_of_the_mean_size": 3.8, "mean_absolute_difference_in_changes_between_members_as_percent_of_their_mean_size": 8.6}, "r²SCAN with spin–orbit coupling against r²SCAN": {"on_each_member's_sign": {"agree": 5, "disagree": 0}, "on_each_pair's_order": {"agree": 9, "disagree": 1}, "mean_difference": -0.216, "mean_absolute_difference_as_percent_of_the_mean_size": 13.1, "mean_absolute_difference_in_changes_between_members_as_percent_of_their_mean_size": 26.9}}}]}